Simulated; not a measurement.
{"fragment": "SiH2I2", "formula": "SiH2I2", "covered_by": "F*, 18 in the cell, or 14.5 a nm²", "face": "tetragonal MoSi₂(112)", "about": "Part of a network of reactions for the thermal atomic layer deposition of MoSi2 on itself. The slab was cut from the crystal at rev-vdW-DF2's lattice (a = 3.215, c = 7.867 Å), and is 8.3 Å thick, with its lowest 57% of atoms held and Si outermost. In rev-vdW-DF2 it had the lowest surface energy of 19 endings of 9 low-index faces that aren't polar, each in its smallest cell, at chemical potentials midway between those of the film's equilibria with its two neighbouring solids. In rev-vdW-DF2's tests of this slab with Cl, CO and an adatom, a finer k-mesh than the energies' moved an energy of adsorption by up to 0.02 eV (1.8%), a wider cell (where the site was the same) by 0.03 eV (2.3%), and more held layers by 0.09 eV (7.4%), where the percentages are of those energies' mean size. Its outer atoms shift off their symmetric places, in patterns that lie within 0.02 eV a cell of one another. The film is taken to be this form of the crystal, though it may grow in another, or be amorphous.", "method": "Plane-wave PAW DFT in our DFT code. rev-vdW-DF2 made the structures and vibrations, from starts that learned potentials proposed, and r²SCAN+rVV10, optB88-vdW and RPBE are single points on those structures. optB88-vdW is close kin to rev-vdW-DF2, so their agreement shows little. RPBE has no dispersion, so it binds large fragments too weakly, to the slab and to each other. A star marks what is adsorbed. Energies are electronic, with no zero-point energy unless they say so. PET-MAD ran with D3 dispersion. The slab is Mo24Si60, with its lowest 48 atoms held, in a cell of 1.24 nm² by 27.5 Å, with a dipole correction. Its k-mesh is 2×2 shifted for structures and 3×3 for energies, which are extrapolated from a Gaussian smearing of 0.2 eV. Each energy had a search for lower electronic states. rev-vdW-DF2's also tested for a magnet, and the other methods have spin only where it found one. In a bond or a structure the slab's atoms are marked (s) and the layer's (l), and z is from the slab's highest atom under the layer alone. Atoms count as bonded within 1.22 times the sum of their covalent radii plus 0.1 Å, and hollows of different stacking aren't told apart. Wavenumbers are with the slab held still, so by the reduced mass the stretch of a bond to one of its atoms is too low, by up to about half where that atom is much the lighter. The layer is held still too, so the stretch of a heavy atom's bond to one of its light atoms can be several times too low. The layer's copies are spectators, and whatever the equation names is added to them. Every structure has that same count, which stay whole on the slab but are arranged anew, and its energy is taken against the layer alone, as its own search arranged it, which needn't be the lowest way. What is added can squeeze the spectators into the rest of a small cell, which can cost more than on a wide face at this coverage. Only a metal atom that is added, bare or in a complex, may bond to spectators, and not if one of its ligands is their like. Any other bond to one counts as another species, and so as another step. Whether such a layer would form, or last at a process's temperature, isn't tested here.", "the_layer_alone_in_rev-vdW-DF2": {"copies_by_their_bonds": {"F to 1 Si": 13, "F to 1 Mo and 1 Si": 3, "F to 2 Si": 2}, "it_rebuilds_the_face": "It moves atoms of the slab by up to about 1.5 Å."}, "known_errors": ["Against 9 binding energies of H, O and small molecules on Ru, Rh and Ir, derived from measurements, the mean absolute error was 0.33 eV (29% of the mean size) in rev-vdW-DF2, 0.49 (43%) in r²SCAN+rVV10, 0.33 (29%) in optB88-vdW and 0.29 (25%) in RPBE. In rev-vdW-DF2, all of them were too strong. RPBE's error is mostly that of NH₃ and two alkanes, which it binds too weakly or not at all. In rev-vdW-DF2, 7 differences between them of over 0.2 eV (0.61 on average) were 25% off, and 100% had the right sign. So rev-vdW-DF2 missed our pass mark (0.2 eV and 25%, with differences under 50% off and 85% right in sign). Trends between faces are barely tested. No measured case had a halogen, a precursor or a large ligand, or was on Mo or a compound.", "That check is of clean faces. Among spectators only two values were checked, water's binding among O on Ru and CO's barrier to burning among O on Rh (with 0.44 of a layer, against the measured 0.5), and the mean absolute error was 0.18 eV (20% of the mean size) in rev-vdW-DF2, 0.33 (37%) in r²SCAN+rVV10, 0.18 (21%) in optB88-vdW and 0.27 (30%) in RPBE. These are too few for a pass.", "A lower arrangement may exist. A fragment that is no step's reactant has seldom had such a start.", "Of 161 random states and tops on covered faces, a search twice as long from another seed found one lower by over 0.1 eV for 29 (18%), by 1.12 eV at most, and only a higher one for 25. It found one for 1 of the 2 that had none.", "In 14 random cases with no spin in the narrower cells, VASP's r²SCAN+rVV10 gave the saddles' heights over their two ends within 0.008 eV of this program's on average (1.0% of their mean size), and 0.04 eV at worst."], "search": "The learned potential PET-MAD relaxed 112 starts, and then 64 changes to the lowest. The starts brought the free molecule down onto the layer or into a hole in it, or took its poses from the clean face, so a lower form may lie behind a barrier. Some were set aside, as one of the slab's atoms left its site (24 starts). Another learned potential relaxed the lowest again. DFT relaxed 5 of the proposed structures.", "reaction": "SiH2I2(g) → SiH2I2*", "its_energy_eV": {"covered": {"rev-vdW-DF2": -0.4, "r²SCAN+rVV10": -0.44, "optB88-vdW": -0.57, "RPBE": 0.19, "range": "0.76 eV, 190% of their mean size (0.17 eV without RPBE)", "signs": "differ, but only by RPBE's"}, "clean": {"rev-vdW-DF2": -0.64, "r²SCAN+rVV10": -0.65, "optB88-vdW": -0.71, "RPBE": 0.17}}, "rise_from_the_clean_face_eV": {"rev-vdW-DF2": 0.23, "r²SCAN+rVV10": 0.21, "optB88-vdW": 0.14, "RPBE": 0.02, "range": "0.21 eV, 140% of their mean size (0.09 eV without RPBE)", "signs": "too near zero to tell"}, "in_rev-vdW-DF2": {"bonded": "it lies clear of the slab", "bonded_on_the_clean_face": "no bond to the slab", "bonds_to_the_slab_Å": "none, and the nearest contact is 4.20 Å", "own_bonds_Å": {"I1–Si2": 2.46, "Si2–H3": 1.48, "Si2–H4": 1.49, "Si2–I5": 2.45}, "bader_charge_e": 0.12, "bader_charges_e": {"I1": -0.47, "Si2": 2.29, "H3": -0.61, "H4": -0.62, "I5": -0.47}, "work_function_eV": {"the_layer_alone": 6.87, "with_it": 6.54}, "wavenumbers_cm-1": "8 17 23 26 27 68 83 311 365 486 631 741 900 2179 2204", "to_the_nearest_spectators_Å": ["H3–F(l) 3.17", "Si2–F(l) 3.28", "I1–F(l) 3.52"], "structure_Å": "I1 0.00 0.00 3.03; Si2 2.22 0.15 4.09; H3 3.13 -0.80 3.41; H4 2.03 -0.19 5.53; I5 3.13 2.42 3.94; F(l) 3.34 -2.31 0.63; F(l) 3.11 0.48 0.95; F(l) -1.66 -1.27 0.20"}, "doubts": ["Some of these results are doubtful; see the notes after them."], "notes_on_the_results": {"doubts": ["SiH2I2*, with the layer, moves an atom of the slab by about 1.47 Å, so it doesn't simply lie on the face as that was cut.", "In rev-vdW-DF2 2 of 5 starts of SiH2I2* didn't stay as they were. The lowest of those moved an atom of the surface by 2.1 Å, 0.03 eV below the given state, which may be short-lived."]}, "run_times": ["a search for a fragment's layers with the learned potential PET-MAD (113 atoms): 2,383 s on 16 vCPUs (AMD EPYC).", "anneals by molecular dynamics, and relaxations with a learned potential, and not DFT (102 atoms): 85 s on one shared H100.", "relaxations with a learned potential, and not DFT, 2 runs (102 to 107 atoms): 2 to 3 s each on one shared H100.", "rev-vdW-DF2 relaxation of a slab in our DFT code, 9 runs (102 to 107 atoms): 80 to 255 s each on 16 vCPUs (AMD EPYC, Intel Xeon).", "rev-vdW-DF2 single point on a slab in our DFT code, with a search for lower electronic states, 4 runs (102 to 107 atoms): 32 to 520 s each on 16 vCPUs (AMD EPYC, Intel Xeon).", "a search for a fragment's poses with the learned potential PET-MAD (89 atoms): 543 s on 16 vCPUs (AMD EPYC).", "a search for a fragment's poses among spectators with the learned potential PET-MAD (107 atoms): 852 s on 16 vCPUs (AMD EPYC).", "r²SCAN+rVV10 single point on a slab in our DFT code, with a search for lower electronic states, 2 runs (102 to 107 atoms): 130 to 137 s each on 16 vCPUs (AMD EPYC).", "optB88-vdW single point on a slab in our DFT code, with a search for lower electronic states, 2 runs (102 to 107 atoms): 41 to 64 s each on 16 vCPUs (AMD EPYC, Intel Xeon).", "RPBE single point on a slab in our DFT code, with a search for lower electronic states, 2 runs (102 to 107 atoms): 32 to 59 s each on 16 vCPUs (AMD EPYC, Intel Xeon).", "rev-vdW-DF2 force constants of an adsorbate by finite differences in our DFT code (107 atoms): 786 s on 16 vCPUs (Intel Xeon)."]}